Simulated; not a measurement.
{"material": "amorphous SiO₂/largely crystalline HfO₂ with an oxide layer of 75% V and 25% Dy", "family": "dipole layers between amorphous silica and largely crystalline hafnia", "design": {"dopant": "V", "codopant": "Dy", "share": 25}, "added_cations_1e14_per_cm2": {"Dy": 1.81, "V": 5.44}, "method": "Learned potentials made this structure. NEP89 quenched the two films, and PET-MAD relaxed them, and then, with every mass set to 25 u, melted the middle of the stack at 5000 K, held it at 3200 K for 4.5 ps, cooled it to 1400 K in 9 ps and then to 100 K, and relaxed it. r²SCAN in our DFT code at 500 eV (PAW, Γ point, dipole correction) then relaxed it for up to 12 steps, towards 0.12 eV/Å. Atoms tagged 0 stayed where the potentials put them, and those tagged 2 moved as one body. The undoped stacks' and crystalline oxides' values were calculated beforehand in our DFT code, with the same PAW files. A threshold shift is the vacuum step of a blank, which is the same stack with a layer of HfO₂, less this stack's. The learned potential is poor for open 4f shells, so it melted Y in place of Dy, and only the DFT relaxation tells the two apart. There Dy is trivalent, with its 4f electrons held in the core, so their levels are left out of the gap.", "check_against_measurements": "This method missed its check: for six elements, differences between mean shifts were 0.32 V off, where 0.25 was allowed and predicting no change gives 0.44. That supports a large change's direction, and not its size. The other quantities are unchecked. Measured with Dy alone, in other stacks: about −0.25 V from a 1 nm cap, of which an unknown share reached the interface (Van Elshocht et al., Journal of Vacuum Science and Technology B 27, 209, 2009). No measured shift was compared for V.", "limits": "There is no silicon channel, gate metal or fixed charge, and the layer was put at the interface by hand. The potentials have no explicit long-range electrostatics. PET-MAD's energies favour large dipoles more than r²SCAN's do, so it probably exaggerates differences between layers. The slab's free faces can set its gap. The melt's height is fixed by an assumed volume for each oxide, which the added thickness mostly repeats.", "note": "This is one small glass. Its step scatters from glass to glass by 0.6 to 1.2 V, depending on the layer, so only the mean of many is a prediction. A state's shares are as our DFT code divides it among the atoms, and another division would give other shares.", "caution": "Some of these results are doubtful; see the notes after them.", "zero_of_the_shifts": "The blank only adds HfO₂ to HfO₂, which should shift nothing, yet its vacuum step lies 0.26 ± 0.05 V from that of the stack with no layer, for an unknown cause. So the zero of these shifts is unsure by about that much, and those from the blank were mostly more negative than the measured ones. This layer's mean shift is negative from the blank and positive from the stack with no layer, so the calculation doesn't show which way it moves a threshold.", "threshold_shift_of_all_cells_V": {"mean": -0.246, "standard_error": 0.07, "cells": 124, "mean_from_the_stack_with_no_layer": 0.017}, "r2SCAN": {"vacuum_step_hafnia_less_silica_eV": -0.888, "slab_gap_eV": 1.554, "highest_filled_state_shares": {"O": 0.95, "Si": 0.0, "Hf": 0.04, "V": 0.0, "Dy": 0.0}, "lowest_empty_state_shares": {"O": 0.22, "Si": 0.01, "Hf": 0.01, "V": 0.76, "Dy": 0.0}, "threshold_shift_V": -0.953, "largest_force_left_eV_per_angstrom": 0.115, "dopants": {"Dy": {"effective_coordination_number": 6.49, "oxygen_bond_angstrom": 2.315, "share_of_its_oxygens_on_Si": 0.14, "share_of_its_oxygens_on_Hf": 0.64}, "V": {"effective_coordination_number": 4.19, "oxygen_bond_angstrom": 1.746, "share_of_its_oxygens_on_Si": 0.33, "share_of_its_oxygens_on_Hf": 0.5}}, "Si_O_Si_bridges": 41, "oxygens_on_one_Si": 14, "O_O_bonds": 0}, "structure_from_the_learned_potentials": {"cell_angstrom": [10.5, 10.5, 30.0], "elements": "O Si O Si O O Si Si O Si O Si O O O O Si O O O O Si Si O O O Si O O O O O Si O O O O Si O O O O Si O O Si Si Si O O O Si O O Si O O O O O O Si Si O O O O O Si Si Si Si O Hf O O Hf O O O Hf Hf O O O Hf O Hf O Hf O O Hf O O O O Hf O O O O O Hf Hf O O Hf Hf O O Hf Hf O Hf O O Hf O O O O O O O O Hf O Hf O Hf O O O O O O Hf O O O Hf Hf Hf O V O O O O V O Dy O O O O O O V O O O V Dy O V V O O", "tags": "00111000011111000101011110011001010101110110101111110011011000000000001111222222211212111121222212111111212122222222212111122221112212121111211111111111111111111111111111", "positions_angstrom": [[10.264, 2.8, 5.494], [2.263, 7.018, 7.038], [2.603, 4.946, 12.842], [2.014, 0.105, 17.3], [3.773, 7.086, 11.062], [3.798, 2.827, 8.283], [10.419, 5.594, 7.534], [8.931, 3.667, 6.003], [3.517, 6.931, 6.035], [4.812, 8.168, 11.662], [6.182, 3.028, 9.74], [4.558, 2.786, 9.724], [7.096, 5.373, 12.593], [4.886, 9.36, 10.611], [2.628, 7.058, 8.619], [5.298, 7.05, 7.859], [6.586, 6.3, 8.451], [0.16, 6.432, 16.85], [7.691, 7.498, 8.516], [8.677, 6.696, 10.762], [1.378, 5.684, 6.855], [1.08, 1.948, 14.877], [6.478, 0.642, 15.328], [8.868, 2.488, 9.877], [0.828, 0.3, 11.012], [4.754, 1.205, 6.342], [3.985, 2.627, 6.679], [6.973, 0.643, 10.439], [7.087, 1.146, 16.732], [5.816, 10.239, 8.312], [1.142, 0.468, 6.124], [4.274, 8.681, 13.128], [9.658, 3.0, 8.564], [6.038, 9.567, 15.214], [2.437, 2.69, 6.13], [1.447, 2.928, 11.406], [10.167, 6.987, 8.31], [7.162, 6.33, 11.304], [3.811, 3.8, 10.734], [0.965, 9.345, 17.03], [7.506, 3.908, 5.216], [1.464, 8.255, 10.606], [5.544, 0.104, 9.877], [3.308, 9.922, 7.434], [1.483, 1.225, 13.477], [5.055, 7.336, 6.272], [0.616, 9.524, 10.026], [9.055, 7.543, 9.402], [6.405, 5.758, 9.968], [7.421, 2.642, 12.091], [9.571, 8.996, 9.901], [2.389, 4.263, 11.367], [1.452, 8.335, 6.53], [1.031, 9.946, 8.531], [2.398, 6.99, 10.205], [4.406, 1.235, 10.156], [5.306, 8.948, 6.048], [1.775, 5.512, 10.519], [6.334, 7.65, 11.769], [5.923, 6.235, 5.406], [10.247, 4.506, 8.716], [1.723, 9.815, 7.109], [6.281, 4.722, 5.978], [6.855, 5.044, 7.467], [4.933, 3.802, 6.05], [8.547, 2.899, 7.386], [9.44, 5.187, 6.313], [0.447, 2.175, 7.979], [0.943, 2.064, 6.409], [4.836, 10.209, 7.007], [0.796, 1.56, 12.026], [7.386, 2.221, 10.52], [0.197, 5.064, 14.274], [0.356, 9.218, 19.357], [0.593, 6.369, 24.72], [0.588, 8.811, 24.782], [9.342, 2.423, 24.359], [2.338, 6.418, 22.761], [4.088, 6.368, 24.718], [2.34, 1.171, 22.777], [2.338, 7.664, 24.35], [4.101, 3.937, 19.531], [9.37, 5.23, 19.128], [9.339, 9.143, 22.968], [6.363, 7.968, 19.057], [5.841, 2.423, 24.359], [4.147, 7.697, 20.576], [5.873, 1.314, 20.611], [7.617, 7.933, 21.109], [2.386, 6.676, 20.544], [5.836, 6.422, 22.761], [4.179, 2.512, 20.949], [0.592, 5.006, 23.243], [2.339, 3.889, 22.962], [7.59, 8.811, 24.784], [0.59, 3.568, 24.778], [5.779, 2.631, 18.903], [9.339, 7.667, 24.352], [7.638, 5.322, 21.066], [2.193, 7.956, 18.762], [9.083, 8.046, 19.146], [8.041, 3.688, 14.373], [4.021, 0.009, 20.847], [9.356, 6.592, 20.631], [4.09, 10.258, 23.26], [0.589, 10.425, 21.084], [9.342, 6.419, 22.765], [0.616, 3.907, 19.52], [7.591, 10.259, 23.262], [5.841, 3.894, 22.964], [7.591, 1.126, 24.736], [2.34, 2.421, 24.36], [0.59, 10.258, 23.26], [9.343, 3.889, 22.96], [7.593, 5.005, 23.241], [0.593, 1.124, 24.736], [4.088, 8.809, 24.78], [9.322, 1.375, 20.652], [4.091, 1.123, 24.735], [7.984, 6.054, 15.339], [5.832, 5.162, 19.225], [2.368, 2.794, 19.27], [9.428, 2.754, 19.142], [5.841, 9.147, 22.972], [7.593, 3.568, 24.774], [5.84, 1.175, 22.777], [5.839, 7.665, 24.35], [5.795, 4.402, 15.318], [5.963, 2.846, 16.784], [7.625, 3.885, 17.314], [4.089, 5.005, 23.243], [2.339, 9.144, 22.969], [7.61, 10.474, 21.193], [9.341, 1.17, 22.779], [0.59, 7.758, 20.748], [7.588, 6.371, 24.714], [2.148, 3.262, 14.967], [2.33, 1.35, 20.662], [0.585, 5.262, 21.088], [7.548, 2.511, 20.814], [4.089, 3.566, 24.776], [7.675, 3.976, 19.348], [1.708, 7.464, 16.746], [5.87, 6.602, 20.629], [2.588, 5.522, 15.998], [7.631, 9.105, 19.766], [5.7, 6.87, 14.444], [5.292, 1.72, 15.177], [3.572, 10.355, 17.361], [3.768, 8.038, 15.936], [1.74, 5.579, 14.258], [7.66, 0.885, 14.158], [9.454, 4.595, 16.209], [6.294, 10.363, 19.228], [0.586, 2.487, 21.003], [3.948, 3.537, 17.313], [9.126, 10.384, 19.272], [0.918, 3.827, 17.316], [1.607, 1.222, 16.221], [8.443, 2.29, 13.514], [4.089, 5.26, 21.134], [10.059, 2.42, 14.984], [2.416, 5.262, 19.133], [6.82, 5.371, 14.41], [4.422, 9.196, 18.967], [1.661, 7.216, 14.438], [2.44, 3.888, 16.563], [4.902, 8.31, 14.741], [9.758, 1.835, 12.422], [1.582, 0.378, 18.876]]}, "structure_after_r2SCAN": {"cell_angstrom": [10.5, 10.5, 30.0], "elements": "O Si O Si O O Si Si O Si O Si O O O O Si O O O O Si Si O O O Si O O O O O Si O O O O Si O O O O Si O O Si Si Si O O O Si O O Si O O O O O O Si Si O O O O O Si Si Si Si O Hf O O Hf O O O Hf Hf O O O Hf O Hf O Hf O O Hf O O O O Hf O O O O O Hf Hf O O Hf Hf O O Hf Hf O Hf O O Hf O O O O O O O O Hf O Hf O Hf O O O O O O Hf O O O Hf Hf Hf O V O O O O V O Dy O O O O O O V O O O V Dy O V V O O", "tags": "00111000011111000101011110011001010101110110101111110011011000000000001111222222211212111121222212111111212122222222212111122221112212121111211111111111111111111111111111", "positions_angstrom": [[10.264, 2.8, 5.494], [2.263, 7.018, 7.038], [2.831, 4.774, 12.789], [2.172, -0.234, 17.145], [3.809, 7.066, 11.039], [3.798, 2.827, 8.283], [10.419, 5.594, 7.534], [8.931, 3.667, 6.003], [3.517, 6.931, 6.035], [4.878, 8.094, 11.67], [6.269, 2.949, 9.686], [4.64, 2.752, 9.677], [7.267, 5.24, 12.529], [4.946, 9.338, 10.678], [2.628, 7.058, 8.619], [5.298, 7.05, 7.859], [6.586, 6.3, 8.451], [0.456, 6.107, 16.714], [7.691, 7.498, 8.516], [8.725, 6.654, 10.734], [1.378, 5.684, 6.855], [1.254, 1.717, 14.792], [6.83, 0.341, 15.127], [8.911, 2.438, 9.867], [0.875, 0.251, 10.959], [4.754, 1.205, 6.342], [3.985, 2.627, 6.679], [7.03, 0.559, 10.407], [7.382, 0.816, 16.553], [5.816, 10.239, 8.312], [1.142, 0.468, 6.124], [4.389, 8.519, 13.182], [9.658, 3.0, 8.564], [6.37, 9.267, 15.058], [2.437, 2.69, 6.13], [1.667, 2.84, 11.275], [10.167, 6.987, 8.31], [7.233, 6.243, 11.281], [3.981, 3.839, 10.655], [1.171, 8.966, 16.859], [7.506, 3.908, 5.216], [1.459, 8.202, 10.601], [5.575, 0.063, 9.888], [3.308, 9.922, 7.434], [1.632, 1.09, 13.342], [5.055, 7.336, 6.272], [0.627, 9.476, 10.008], [9.059, 7.536, 9.394], [6.441, 5.709, 9.951], [7.5, 2.483, 12.076], [9.575, 8.984, 9.899], [2.546, 4.208, 11.289], [1.452, 8.335, 6.53], [1.031, 9.946, 8.531], [2.424, 6.96, 10.205], [4.457, 1.216, 10.152], [5.306, 8.948, 6.048], [1.846, 5.466, 10.528], [6.388, 7.543, 11.764], [5.923, 6.235, 5.406], [10.247, 4.506, 8.716], [1.723, 9.815, 7.109], [6.281, 4.722, 5.978], [6.855, 5.044, 7.467], [4.933, 3.802, 6.05], [8.547, 2.899, 7.386], [9.44, 5.187, 6.313], [0.447, 2.175, 7.979], [0.943, 2.064, 6.409], [4.836, 10.209, 7.007], [0.965, 1.525, 11.927], [7.44, 2.131, 10.492], [0.424, 4.832, 14.181], [0.586, 8.679, 19.136], [0.85, 5.749, 24.469], [0.845, 8.191, 24.53], [9.6, 1.803, 24.108], [2.596, 5.798, 22.51], [4.345, 5.748, 24.467], [2.597, 0.551, 22.526], [2.596, 7.044, 24.099], [4.372, 3.394, 19.326], [9.64, 4.691, 18.844], [9.596, 8.523, 22.717], [6.612, 7.415, 18.814], [6.099, 1.803, 24.108], [4.409, 7.141, 20.308], [6.109, 0.731, 20.353], [7.864, 7.331, 20.864], [2.651, 6.128, 20.3], [6.093, 5.802, 22.509], [4.44, 1.938, 20.723], [0.849, 4.386, 22.992], [2.597, 3.269, 22.711], [7.848, 8.191, 24.532], [0.847, 2.948, 24.527], [6.042, 2.116, 18.682], [9.597, 7.047, 24.1], [7.914, 4.722, 20.815], [2.467, 7.531, 18.577], [9.333, 7.495, 18.928], [8.228, 3.506, 14.309], [4.263, -0.567, 20.546], [9.613, 6.028, 20.384], [4.347, 9.637, 23.008], [0.819, 9.827, 20.862], [9.6, 5.799, 22.513], [0.862, 3.336, 19.306], [7.848, 9.639, 23.01], [6.098, 3.273, 22.713], [7.848, 0.505, 24.485], [2.598, 1.801, 24.108], [0.847, 9.638, 23.009], [9.601, 3.269, 22.709], [7.85, 4.385, 22.99], [0.85, 0.504, 24.485], [4.345, 8.189, 24.528], [9.586, 0.798, 20.413], [4.348, 0.503, 24.484], [8.173, 5.82, 15.313], [6.082, 4.625, 19.0], [2.633, 2.285, 19.054], [9.678, 2.204, 18.932], [6.098, 8.527, 22.721], [7.851, 2.948, 24.523], [6.098, 0.555, 22.526], [6.096, 7.045, 24.099], [5.984, 4.176, 15.235], [6.211, 2.495, 16.58], [7.867, 3.488, 17.129], [4.347, 4.385, 22.992], [2.596, 8.524, 22.717], [7.838, 9.848, 20.936], [9.598, 0.55, 22.527], [0.844, 7.17, 20.494], [7.845, 5.75, 24.463], [2.397, 2.972, 14.914], [2.595, 0.804, 20.429], [0.854, 4.682, 20.835], [7.798, 1.895, 20.586], [4.346, 2.946, 24.524], [7.929, 3.4, 19.158], [1.986, 7.152, 16.57], [6.127, 6.064, 20.384], [2.913, 5.25, 15.865], [7.87, 8.559, 19.527], [5.891, 6.638, 14.347], [5.646, 1.413, 14.915], [3.74, 10.07, 17.251], [4.13, 7.758, 16.02], [1.959, 5.351, 14.193], [8.023, 0.617, 13.981], [9.682, 4.338, 16.162], [6.545, 9.816, 18.95], [0.842, 1.906, 20.779], [4.205, 3.126, 17.12], [9.34, 9.834, 19.022], [1.146, 3.433, 17.144], [1.726, 0.834, 16.037], [8.633, 2.143, 13.41], [4.321, 4.701, 20.895], [10.254, 2.241, 14.908], [2.711, 4.764, 18.829], [7.031, 5.143, 14.358], [4.659, 8.64, 18.663], [1.928, 7.005, 14.354], [2.698, 3.643, 16.483], [5.142, 8.07, 14.711], [9.956, 1.973, 12.295], [1.666, -0.027, 18.697]]}, "notes_on_the_results": {"known_limit": "Where our DFT code holds a lanthanide's 4f shell in the core, it uses pslibrary's PAW files with an added f projector. That projector was set by agreement with VASP, so a repeat in VASP isn't wholly independent. "}, "run_times": ["melt and quench of 2 cells with the learned potential PET-MAD, 64 runs (170 atoms): 2,067 to 5,485 s each on 4 vCPUs (AMD EPYC, Intel Xeon).", "r²SCAN relaxation in our DFT code, 127 runs (170 atoms): 118 to 1,572 s each on 16 vCPUs (AMD EPYC, Intel Xeon).", "HSE06 single point in our DFT code, 4 runs (170 atoms): 917 to 1,765 s each on 16 vCPUs (AMD EPYC, Intel Xeon)."]}